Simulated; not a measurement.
{"formula": "NaSbF6", "space_group": "Fm-3m", "property": "infrared spectrum", "method": {"name": "r²SCAN, from the harmonic vibrations at Γ and the Born charges", "program": "dft", "known_error": "In our tests of r²SCAN on 200 measured infrared and Raman lines of 41 crystals, half of the frequencies were within 1.6% and nine in ten within 7%, soft ones worst, but no intensity was compared with a measurement."}, "notes": ["By symmetry, the optical modes are A1g + Eg + T2g, seen in Raman spectra alone; 3T1u, seen in infrared spectra alone; and T1g + T2u, seen in neither.", "Only a few kinds of bond are examined in naming a mode's motion, so it may also stretch others.", "The lines are at their harmonic, transverse frequencies, and a negative one is imaginary. Stability away from Γ wasn't calculated. Intensities are areas, averaged over directions and for a mole of the formula as it's written. A relative one has the largest as 100, and is null where symmetry forbids the line. Only the main shares of the kinetic energy are given.", "The values leave out spin–orbit coupling.", "The remaining notes are on the crystal's structure and ground state.", "A real form can lie above another if it is made at high pressure or temperature. DFT can also misrank two forms, as r²SCAN puts rutile above anatase, and hcp Co above bcc.", "The gap of a halide in r²SCAN is typically 25 to 35% too narrow, by our tests."], "caution": "Some of these results are doubtful; see the notes after them.", "values": {"infrared_active_lines": 3, "strongest_line_cm-1": null, "as_calculated_for_the_unstable_structure": {"strongest_line_cm-1": 654, "its_intensity_km_per_mol": 815, "total_intensity_km_per_mol": 1266, "highest_polar_longitudinal_frequency_cm-1": 698, "lines": [{"frequency_cm-1": -31, "symmetry": "T1g", "relative_intensity": null, "raman_active": false, "kinetic_energy": "F 100%", "motion": "turns SbF₆ groups"}, {"frequency_cm-1": 163, "symmetry": "T2u", "relative_intensity": null, "raman_active": false, "kinetic_energy": "F 100%", "motion": "bends SbF₆ groups"}, {"frequency_cm-1": 189, "symmetry": "T1u", "relative_intensity": 43, "raman_active": false, "kinetic_energy": "Na 77%, F 23%"}, {"frequency_cm-1": 266, "symmetry": "T2g", "relative_intensity": null, "raman_active": true, "kinetic_energy": "F 100%", "motion": "bends SbF₆ groups"}, {"frequency_cm-1": 275, "symmetry": "T1u", "relative_intensity": 13, "raman_active": false, "kinetic_energy": "F 54%, Sb 33%", "motion": "bends SbF₆ groups"}, {"frequency_cm-1": 569, "symmetry": "Eg", "relative_intensity": null, "raman_active": true, "kinetic_energy": "F 100%", "motion": "stretches Sb–F antisymmetrically"}, {"frequency_cm-1": 654, "symmetry": "T1u", "relative_intensity": 100, "raman_active": false, "kinetic_energy": "F 80%, Sb 20%", "motion": "stretches Sb–F antisymmetrically"}, {"frequency_cm-1": 654, "symmetry": "A1g", "relative_intensity": null, "raman_active": true, "kinetic_energy": "F 100%", "motion": "stretches Sb–F symmetrically"}]}}, "structure": {"cell": {"a": 8.315}, "sites": [["Na", "4a", 0, 0, 0], ["Sb", "4b", 0.5, 0.5, 0.5], ["F", "24e", 0.2726, 0, 0]], "relaxed_in": "r²SCAN", "starting_structure": "a calculated one from the Materials Project"}, "ground_state": {"method": "r²SCAN", "program": "dft", "energy_above_hull_meV_per_atom": 7, "magnetic_order": "none"}, "notes_on_the_results": {"notes": ["No line or strength counts as a value, since the structure is unstable.", "The Born charges, as means over directions and each element's atoms, are 1.18 for Na, 3.80 for Sb and −0.83 for F. A line's dipole needn't follow from the mean Born charges, since their principal values run from −1.31 to −0.59 for F. A flat surface's strongest phonon polariton, at which the permittivity is −1, lies at 681 cm⁻¹.", "An imaginary frequency means that in r²SCAN the crystal would distort along that vibration. Moving the atoms along the vibration at 31i cm⁻¹ would lower the space group to I4/m, R-3 or C2/m, or further, depending on how its components are combined.", "The remaining notes are on the crystal's structure and ground state.", "The crystal lies 7 meV per atom above another structure of this formula, one built by analogy with a form of NaBiF₆, in space group R-3."]}, "run_times": {"this_property": ["r²SCAN DFPT Γ-point phonons, permittivity and Born charges with their ground state (8 atoms, 4×4×4 k-mesh, further k-points of its own for the field's response): 29 s on 4 vCPUs (AMD EPYC)."]}}